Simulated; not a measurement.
{"formula": "BaPtAs2", "space_group": "P2/m", "property": "electric field gradients and quadrupole couplings", "method": {"name": "r²SCAN+rVV10", "program": "dft", "known_error": "In our tests on 74 crystals, 83 quadrupole couplings of various elements lay typically 10% from the measured ones, and within 25% four times in five, though small ones can be far off."}, "notes": ["The gradients are for atoms at rest. Vzz is the tensor's principal value of largest size. A coupling is the size of eQVzz/h, for the isotope's tabulated quadrupole moment Q (Stone, IAEA, INDC(NDS)-0833, 2021).", "Spin–orbit coupling is left out, which can move the gradients at and beside Pt. In our tests it moved some heavy elements' by next to nothing, and Bi's in Bi₂Se₃ by over half."], "caution": "Some of these results are doubtful; see the notes after them.", "values": {"sites": {"Ba": {"Vzz_1e21_V_per_m2": -3.83, "asymmetry": 0.06, "isotope": "137Ba", "quadrupole_coupling_size_MHz": 21.8, "highest_NQR_line_MHz": 10.9}, "Pt": {"Vzz_1e21_V_per_m2": null}, "As": {"Vzz_1e21_V_per_m2": 17.9, "asymmetry": 0.2, "Vzz_axis": "towards a neighbouring As", "isotope": "75As", "quadrupole_coupling_size_MHz": 135, "highest_NQR_line_MHz": 67.7}}}, "structure": {"cell": {"a": 4.782, "b": 4.062, "c": 5.268, "beta": 102.31}, "sites": [["Ba", "1a", 0, 0, 0], ["Pt", "1g", 0.5, 0, 0.5], ["As", "2n", 0.2563, 0.5, 0.6291]], "relaxed_in": "r²SCAN+rVV10", "starting_structure": "a calculated one from the Alexandria database"}, "ground_state": {"method": "r²SCAN+rVV10", "program": "dft", "energy_above_hull_meV_per_atom": 22, "magnetic_order": "none"}, "notes_on_the_results": {"notes": ["In 10²¹ V/m², Vzz comes out as +37.6 (asymmetry 0.38) at Pt. That isn't given as a value, since it's what is left of large parts that cancel, on which our codes have disagreed.", "By Löwdin's projections, As's p orbital along the axis of Vzz holds 0.99 electrons, and the two across it 1.28 each on average. These counts move charge from anions to cations, so they compare only between sites with like neighbours, and to about 0.03 electron. In our tests such counts followed large changes of a gradient, but not always those of about 10%.", "At Ba, a coarser mesh of k-points may change the gradient by up to a quarter, or by 0.04 × 10²¹ V/m² where it is small.", "The remaining notes are on the crystal's structure and ground state.", "Another structure of this formula, one from the Materials Project in space group Cmcm, lies 9 meV per atom below the crystal."]}, "run_times": {"this_property": ["r²SCAN+rVV10 single point with electric field gradients, 2 runs (4 atoms): 21 s (3,740 k-points) and 48 s (10,080 k-points) on 16 vCPUs (AMD EPYC).", "r²SCAN+rVV10 single point (4 atoms, 2,016 k-points): 16 s on 16 vCPUs (AMD EPYC).", "Together these used 23 vCPU-minutes."]}}